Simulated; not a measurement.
{"formula": "W3Mo", "space_group": "Cm", "property": "plasma frequency and Fermi velocity", "method": {"name": "r²SCAN", "program": "The DFT code and BoltzTraP2 26.3.1", "known_error": "In our tests on 28 metals, its plasma frequencies missed the measured ones by 13% in the median and were mostly too high, most of all in the magnets Fe and FeSn, at 1.7 and 2.6 times the measured."}, "notes": ["BoltzTraP2 interpolated the bands from 13105 irreducible k-points. The sums over the Fermi surface are at 300 K, without spin–orbit coupling. The plasma frequency is Drude's, unscreened. All electrons are taken to have one mean free path λ, which isn't calculated. Correlations that make electrons heavier are left out."], "structure": {"cell": {"a": 8.951, "b": 8.95, "c": 6.329, "beta": 90}, "sites": [["W", "2a", 0, 0, 0], ["W", "2a", 0.0001, 0, 0.5004], ["W", "2a", 0.2504, 0, 0.2504], ["W", "2a", 0.5004, 0, 0], ["W", "4b", 0.0003, 0.2502, 0.2504], ["W", "4b", 0.0003, 0.2502, 0.75], ["W", "4b", 0.2502, 0.2502, 0], ["W", "4b", 0.2503, 0.2502, 0.5004], ["Mo", "2a", 0.2504, 0, 0.7501], ["Mo", "2a", 0.5003, 0, 0.5004], ["Mo", "2a", 0.7501, 0, 0.2504], ["Mo", "2a", 0.7501, 0, 0.7501]], "relaxed_in": "r²SCAN", "starting_structure": "a calculated one from the Alexandria database"}, "values": {"plasma_frequency_eV": 6.79, "rms_fermi_velocity_1e5_m_per_s": 8.31, "resistivity_times_mean_free_path_1e-16_ohm_m2": 9.96, "lowest_plasma_frequency_eV": 6.77, "highest_plasma_frequency_eV": 6.82, "resistivity_times_mean_free_path_along_best_axis_1e-16_ohm_m2": 9.91, "resistivity_times_mean_free_path_along_worst_axis_1e-16_ohm_m2": 10.1}, "ground_state": {"method": "r²SCAN", "program": "dft", "energy_above_hull_meV_per_atom": 4, "magnetic_order": "none"}, "notes_on_the_results": {"notes": ["The plasma frequency is 6.82 eV at 10° from a, 6.80 along b and 6.77 at 10° from the normal to the ab plane, with a root mean square of 6.79. On their own k-mesh, these sums have 0.41 states per eV and atom at the Fermi level.", "The resistivity times λ is 9.91 × 10⁻¹⁶ Ω m² at 14° from a, 9.93 along b and 10.1 at 14° from the normal to the ab plane, with a harmonic mean of 9.96."]}, "run_times": {"this_property": ["r²SCAN single point with band energies, 34 runs (16 atoms, 200 k-points): from 37 s (bands at 89 k-points) to 2.6 min (bands at 771 k-points) on 16 vCPUs (AMD EPYC), summing to 66 min.", "BoltzTraP2, band interpolation and Boltzmann transport, 4 runs (16 atoms, 13 bands): from 9 s (89 irreducible k-points) to 25 s (1,651 irreducible k-points) on 4 vCPUs (AMD EPYC), summing to 58 s.", "BoltzTraP2, band interpolation and Boltzmann transport, 2 runs (16 atoms, 13 bands): 60 s (4,631 irreducible k-points) and 8.9 min (13,105 irreducible k-points) on 32 vCPUs.", "Together these used 23 vCPU-hours."]}}